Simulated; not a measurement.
{"formula": "Ag2BeSnS4", "space_group": "I-4", "property": "point defect", "of": {"defect": "Al on Be's site"}, "method": {"name": "HSE06 supercell at one k-point, with the atoms held where r²SCAN left them after a search in PBEsol, and corrected for its size", "program": "VASP 6.6.1, with our DFT code for the band gap and the permittivities, and pydefect 0.10.1 for the correction"}, "notes": ["Charges from +1 to −3 were calculated, in a supercell of 48 atoms whose images lie 10.4 Å apart. There, at one mean-value k-point, away from Γ, VASP relaxed 18 defect structures with PBEsol, and then, with r²SCAN, the best at each charge that the defect held. A relaxation stops, often at its first step in the second functional, once it is predicted to gain under 4 meV more in the first or 8 meV in the second, and that gain is counted. One that runs out of steps may have up to 50 meV left. The size correction (after Kumagai and Oba) uses a static permittivity of 9.5 to 9.7 by axis.", "VASP then ran HSE06 on four of the defect's structures and on the perfect cell, with the atoms held. Those are the states that were stable in r²SCAN or might become so, and the hybrid hasn't tested any other charge. The valence-band top is the perfect cell's highest level, moved by r²SCAN's step from its k-point to the true top, and the gap of 2.1 eV is HSE06's by our DFT code. These values leave out spin–orbit coupling, which hardly changes the ground state's gap.", "Only the nearest neighbours are listed, so longer bonds may be left out.", "A shallow level's depth isn't the hybrid's own, since the model takes its mass and permittivity from the study in r²SCAN.", "The remaining notes are on the crystal's structure and ground state.", "r²SCAN puts Cu's and Ag's filled d levels too high, so such a compound's gap is typically 0.6 to 1.1 eV too narrow, and can close."], "structure": {"cell": {"a": 5.734, "c": 10.32}, "sites": [["Ag", "2a", 0, 0, 0], ["Ag", "2c", 0, 0.5, 0.25], ["Be", "2b", 0, 0, 0.5], ["Sn", "2d", 0, 0.5, 0.75], ["S", "8g", 0.2079, 0.2273, 0.6133]], "relaxed_in": "r²SCAN", "starting_structure": "a calculated one from the Alexandria database"}, "values": {"host_band_gap_eV": 2.08, "stable_charges": [1, 0], "further_charges_may_be_stable": true, "transition_levels": [{"charges": "+1/0", "above_valence_band_eV": 2.04, "below_conduction_band_eV": 0.03, "kind": "shallow donor"}]}, "ground_state": {"method": "r²SCAN", "program": "our DFT code", "energy_above_hull_meV_per_atom": 2, "magnetic_order": "none"}, "notes_on_the_results": {"notes": ["As the Fermi level rises through the gap, the defect's charge goes from +1 to 0. (+1/0) is shallow: no deeper state of its electron was found, and a hydrogen-like model with a calculated band mass of 0.23 free-electron masses binds it by roughly 0.034 eV. No negative state was found to be stable in the gap (but no starting structure put a second electron into the first one's distortion).", "Counting from the valence-band top, the study from r²SCAN's energies, in the same gap, has (+1/0) at 1.84 eV. That study's energy at a charge of 0 isn't plain r²SCAN's, whose self-interaction tends to spread a carrier. The trapped electron's energy is taken from its orbital, as calculated in the same structure without that carrier. Not all of that study's levels are settled.", "At a charge of +1, it has 4 S at 2.24 Å, where Be had 4 S at 2.12 Å."], "on_the_method": {"known_error": "Twenty donors' levels were 0.13 eV from measured ones on average, but the eight deeper than 0.1 eV were 0.3 off and the worst 1.2."}}, "run_times": {"this_property": ["Our DFT code, r²SCAN single point (8 atoms, 4×4×4 k-mesh): 7 s on 4 vCPUs (AMD EPYC).", "Our DFT code, HSE06 single point with band energies (8 atoms, 5×5×5 k-mesh, bands at 3 k-points): 65 s on 16 vCPUs (AMD EPYC).", "Our DFT code, r²SCAN single point with band energies (8 atoms, 5×5×5 k-mesh, bands at 4 k-points): 8 s on 4 vCPUs (AMD EPYC).", "Our DFT code, r²SCAN DFPT Γ-point phonons, permittivity and Born charges with their ground state (8 atoms, 128 k-points, further k-points of its own for the field's response): 47 s on 16 vCPUs (AMD EPYC).", "pydefect, finite-size charge corrections, 27 runs: 1 to 3 s each on 4 vCPUs (AMD EPYC), summing to 53 s.", "Its runs, timed or not, include those on the perfect crystal, and the semilocal search for the defect's structures."]}}